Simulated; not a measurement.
{"formula": "MnAl2Sb2(PO4)6", "space_group": "R-3", "property": "magnetic ground state among collinear orders", "method": {"name": "r²SCAN+U (U = 1.7 eV on Mn)", "program": "dft", "known_error": "On oxides and halides with a U in our tests, it told rightly whether a magnet has a net moment or is an antiferromagnet in 158 of 184, missed measured ordered moments by 0.3 μB on average, and gave an order to 10 of 11 that really have none. Its competing phases and elements may have used one too. Put on one zero, their energies agreed within 0.13 meV per atom in nine of ten, but about one magnetic run in fifty ended in another state."}, "notes": ["The moments are spins alone, and a site's is that within a sphere whose radius is about 0.4 of its atom's shortest bond.", "The values with spin–orbit coupling rest on a further run, with no atom moved and the spins started along c. All the others leave it out.", "In our tests on oxides of divalent Mn or Ni, the gap in r²SCAN with a U was mostly too narrow, by up to 1.8 eV."], "caution": "Some of these results are doubtful; see the notes after them.", "values": {"magnetic_order": "ferromagnetic", "kind_of_order_is_decided_in_this_method": false, "net_moment_μB_per_formula_unit": 5.0, "magnetisation_T": 0.14, "site_moments_μB": {"Mn": 4.43}, "with_spin_orbit": {"sizes_of_spin_moments_μB": {"Mn": 4.43}, "net_spin_moment_μB_per_formula_unit": 5.0}, "without_it_on_the_same_k_points": {"sizes_of_spin_moments_μB": {"Mn": 4.43}, "net_spin_moment_μB_per_formula_unit": 5.0}}, "structure": {"cell": {"a": 8.32, "c": 21.22}, "sites": [["Mn", "3a", 0, 0, 0], ["Al", "6c", 0, 0, 0.1442], ["Sb", "6c", 0, 0, 0.3579], ["P", "18f", 0.0104, 0.2923, 0.7517], ["O", "18f", 0.0067, 0.1901, 0.8098], ["O", "18f", -0.0145, 0.8187, 0.9157], ["O", "18f", 0.069, 0.2222, 0.6926], ["O", "18f", 0.0734, 0.2174, 0.4106]], "relaxed_in": "r²SCAN+U (U = 1.7 eV on Mn)", "starting_structure": "a calculated one from the Materials Project"}, "ground_state": {"method": "r²SCAN+U", "program": "dft", "energy_above_hull_meV_per_atom": 0}, "notes_on_the_results": {"notes": ["The magnetic order is undecided, since the lowest states are too close to rank with confidence. One of them has opposed spins and no net moment, and the values are for another. The spins lie 8.3 Å or more apart and hardly couple, so they would be paramagnetic at all but the lowest temperatures.", "This is the lowest state found from four collinear starts. With the full k-points, and relaxed only where that promised a gain, the best other state, in which the share of Mn–Mn pairs that are opposed is 2/3 at 8.32 Å and 1/3 at 8.55 Å, lies within 0.1 meV per Mn of it."]}}